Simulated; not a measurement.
{"formula": "Sr2Ir2Si", "space_group": "C2/c", "property": "optical response and colour of a metal", "method": {"name": "r²SCAN", "program": "dft", "known_error": "In our tests on 21 metals, its reflectance near 633 nm missed the measured one by 4 percentage points in the median, but by 19 to 28 in copper, TiN and AuAl₂, and in an earlier test by 38 in VN."}, "notes": ["The spectrum is that of independent particles, without local fields or spin–orbit coupling. The free electrons' damping isn't calculated, but taken as 0.1 eV. The transitions between bands are smeared by 0.1 eV, and their lifetimes, which would smooth peaks and dips, are left out.", "A reflectance is a flat surface's at normal incidence, and the colour is that of its mirror reflection in daylight. They and ε are means over polarisations. The film is free-standing and has that mean ε, and the sunlight is AM1.5G. The sphere is far smaller than the wavelength, and a value for a range is a mean over photon energy.", "The lowest plasmon is taken as the first energy at which ε₁ rises through zero with an ε₂ under 2, or under 5 if that zero is sharp. The strongest peak of energy loss can lie far higher. Over 8 eV ε₁ often grazes zero, so the plasmon can be many eV wide, and another zero could have counted. Its energy hasn't been tested against measurement."], "structure": {"cell": {"a": 9.848, "b": 6.189, "c": 7.423, "beta": 100.05}, "sites": [["Sr", "8f", 0.1468, 0.1285, 0.1357], ["Ir", "8f", 0.1305, 0.36, 0.5099], ["Si", "4e", 0, 0.5555, 0.25]], "relaxed_in": "r²SCAN", "starting_structure": "a calculated one from the Open Quantum Materials Database"}, "values": {"unscreened_plasma_energy_of_free_electrons_eV": 2.32, "least_unscreened_plasma_energy_over_polarisations_eV": 1.45, "polarisation_of_plasmon_and_onset": "in the direction in which the crystal conducts best", "lowest_plasmon_eV": 12.6, "interband_onset_eV": null, "reflectance_percent": {"450 nm": 44, "550 nm": 43, "633 nm": 44, "650 nm": 45}, "permittivity_at_633_nm": {"ε1": 4.1, "ε2": 15}, "interband_ε2": {"0.5 eV": 22, "0.75 eV": 28, "1 eV": 21, "1.25 eV": 18, "1.5 eV": 17, "2 eV": 15, "3 eV": 13, "5 eV": 5.8}, "colour_CIELAB": {"L*": 72, "a*": 0, "b*": -1, "C*": 1}, "sunlight_absorbed_by_an_opaque_piece_percent": 53, "daylight_through_a_10_nm_film_percent": 32, "width_of_hyperbolic_range_eV": 0.0, "absorption_of_a_small_sphere_in_water_um2_per_um3": {"400 to 700 nm": 14, "700 to 1350 nm": 5.7}, "mean_interband_ε2_from_800_to_2500_nm": 22}, "ground_state": {"method": "r²SCAN", "program": "dft", "energy_above_hull_meV_per_atom": 9, "magnetic_order": "none"}, "notes_on_the_results": {"notes": ["The free electrons' plasma energy is 2.32 eV (3.2 at 9° from c, 1.9 along b and 1.4 nearly perpendicular to the bc plane). The plasmon is given for light polarised in the direction in which the crystal conducts best. That polarisation's ε₁ first rises through zero at 0.56 eV, but with an ε₂ of 38 that is too damped to count as a plasmon. The lowest zero that is sharp, or has little loss, is the plasmon at 12.60 eV.", "Up to 8 eV, the mean ε₂ of the transitions between bands has a local peak of 28 at 0.8 eV. For light polarised in the direction in which the crystal conducts best, the ε₂ of the transitions between bands is already over 1 at 0.3 eV, the lowest energy that is looked at, so no onset is given. A clear window, in which it stays under 1 just above the plasmon, is looked for only where the plasmon lies under 5 eV.", "At 633 nm, by axis, ε is −0.58 + 23i at 15° from c, 6.1 + 8.7i along b and 6.8 + 14i at 25° from a. Depending on the polarisation, the reflectance runs from 34 to 56%, a contrast of 23 points by the unrounded values.", "The absorption of a small sphere of it in water has no strong, clear peak between 0.5 and 5 eV, but rises to 76 μm² per μm³ by 5 eV. The sphere's plasmon needs ε₁ near −3.5 and a small ε₂.", "From 5.41 eV to 8 eV, the highest that is looked at, ε₁ is negative for one polarisation and positive for another, and that is the widest of several such stretches. But to count as hyperbolic it has to be larger in size than ε₂ in both, and no such range is 0.05 eV wide. Within that stretch it comes nearest at 6.08 eV, where ε is −1.3 + 4.6i at 25° from c and 1.1 + 4.5i along b."]}, "run_times": {"this_property": ["r²SCAN single point with independent-particle optics (10 atoms, 288 k-points, 162 bands, k·p interpolation between the k-points): 61 s on 16 vCPUs (AMD EPYC)."]}}